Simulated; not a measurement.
{"formula": "KPF6", "space_group": "R-3", "property": "refractive index and optical absorption", "method": {"name": "r²SCAN by independent particles, moved to HSE06's gap, without excitons, local fields, phonons or spin–orbit coupling", "program": "dft", "known_error": "In our tests on 54 crystals with direct gaps over 1.2 eV, it missed the refractive index measured below the gap by 3% on average, while Abbe numbers were about a quarter too high, and absorption near the edge was often only half the measured."}, "notes": ["The onsets rest on HSE06's gap, which is too narrow in such halides, and leave out excitons, which lower a real edge and so take back part of that error. In our tests on five, that gap lay from 1.5 eV under the measured edge of absorption to 0.3 above it.", "The remaining notes are on the crystal's structure and ground state.", "The gap of a halide in r²SCAN is typically 25 to 35% too narrow, by our tests."], "values": {"refractive_index_at_long_wavelengths": 1.38, "electronic_permittivity": 1.9, "refractive_index_at_589_nm": 1.38, "refractive_index_at_589_nm_by_polarisation": {"across c": 1.38, "along c": 1.39}, "birefringence_at_long_wavelengths": 0.007, "birefringence_at_589_nm": 0.007, "abbe_number": 150, "onset_of_direct_absorption_at_1_per_μm_eV": 10.87, "onset_above_band_gap_eV": 0.8, "onset_of_direct_absorption_at_10_per_μm_eV": 11.43, "direct_absorption_at_589_nm_per_μm": 0, "efficiency_of_an_ideal_solar_cell_0.5_μm_thick_by_direct_absorption_percent": 0.0}, "structure": {"cell": {"a": 7.142, "c": 7.031}, "sites": [["K", "3a", 0, 0, 0], ["P", "3b", 0, 0, 0.5], ["F", "18f", 0.0707, 0.2092, 0.6337]], "relaxed_in": "r²SCAN", "starting_structure": "a calculated one from the Materials Project"}, "ground_state": {"method": "r²SCAN", "program": "dft", "energy_above_hull_meV_per_atom": 0, "magnetic_order": "none"}, "notes_on_the_results": {"notes": ["Every transition is moved up by 1.47 eV, which makes the least direct gap 10.07 eV, as in HSE06. That is also its band gap.", "The transition across r²SCAN's least direct gap, at Γ, is forbidden or nearly so: its Kane energy 2|p|²/m is under 0.01 eV. The first transition at that point whose mean Kane energy is 1 eV or more lies 0.80 eV higher.", "Direct absorption that is under 1 per μm, but can still matter in a thick piece, begins at the least direct gap of 10.07 eV.", "Some polarisation reaches 1 per μm at 10.86 eV, and at 11.18 eV all of them do, a spread of 0.32 eV. By axis, it is first reached at 10.86 eV across c and 11.18 eV along c.", "Up to 17 eV, the mean ε₂, smoothed, has peaks of 0.93 at 13.1 eV and 0.95 at 15.0 eV."]}, "run_times": {"this_property": ["HSE06 single point with band energies (8 atoms, 54 k-points, bands at 2 k-points): 10 s on 16 vCPUs (AMD EPYC).", "r²SCAN single point with independent-particle optics, 2 runs (8 atoms, 160 k-points): 4 s (1 k-point for the optics, 21 empty bands) and 4.9 min (30 empty bands) on 4 vCPUs (AMD EPYC).", "Together these used 23 vCPU-minutes."]}}